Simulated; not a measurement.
{"what": "Decomposition of CH3CH(CH3)NCCH2 in the gas", "formula": "C5H9N", "about": "The first step by which one uncharged molecule falls into two, in the gas, which competes with atomic layer deposition. Routes of several steps, chains of radicals, reactions between molecules and those on surfaces weren't searched, and any of them can be far faster. The molecule is a precursor, a co-reactant or a possible by-product of a cycle that deposits a conductor, and may never have been made. Formulas show which atoms are joined, and no multiple bonds.", "method": {"program": "The DFT code, in Gaussian basis sets, with all electrons and scalar relativity (X2C), but for the values that are marked as in plane waves.", "search": "The learned potential OrbMol-v2 searched each species' shapes, conformers and spins. It also ranked the breaking of every bond outside a ring, and the usual eliminations, in which an atom or group moves through a ring of up to six to another that then leaves. It sought the saddles of up to six with low products. DFT followed the loss of each ligand from a metal, and what the potential found likeliest of the rest. Retro-ene steps, those that break two bonds of a ring, and most within one alkyl group weren't searched.", "structures": "The lowest few forms of each low spin, and the saddles, were relaxed in PBE0-D3(BJ), which also gave the harmonic vibrations. That used x2c-TZVPPall on C and H, and the energies' basis on other atoms.", "energies": "Single points on those structures, each with a search for lower electronic states, in x2c-TZVPPall (quadruple zeta from K on) with added diffuse functions, and with no counterpoise correction. Open shells are unrestricted, and so is a singlet where that lowers it. Each species has the spin that is lowest in ωB97M-V, which is the main method, and a saddle has the molecule's. ωB97M(2) is a double hybrid, which can fail badly for a partly filled d shell.", "CCSD(T)": "On restricted Hartree–Fock orbitals, in x2c-TZVPPall, plus MP2's change on going to x2c-QZVPPall with added diffuse functions. Hf to Hg instead have cc-pwCVTZ-PP and cc-pwCVQZ-PP, with core potentials. The valence is correlated, with any shells just under it. It isn't extrapolated to a complete basis.", "plane_waves": "Four functionals that are used on metals' surfaces are shown for comparison, and enter no rate. They are PAW single points on the same structures and spins, with 10 Å or more between periodic images, and cutoffs centred on 510 or 570 eV. RPBE has no dispersion, and optB88-vdW is close kin to rev-vdW-DF2, so their agreement shows little.", "thermal_terms": "An ideal gas of rigid rotors with unscaled harmonic vibrations, in one conformer. The entropy of modes under about 100 cm⁻¹ is damped by Grimme's formula. All the methods share these terms, and the spin–orbit shift.", "charges_and_bond_orders": "Intrinsic charges come from the DFT code's own form of intrinsic atomic orbitals, and bond orders are Wiberg–Mayer indices in similar orbitals.", "rates": "A channel with a saddle has transition-state theory's rate, with no tunnelling. One without is a rough ceiling, as no path was calculated: the equilibrium constant, times the rate at which its products would rejoin at every collision of hard spheres 5 Å across. That ceiling and kT/h cap every channel. A barrier to rejoining, a change of spin or the need to line up can make the real rate lower by powers of ten. Each is then slowed to 100 Pa of N2 by Lindemann and Hinshelwood's formula, with strong collisions and harmonic states. They're forward rates alone, and an error of 10 kJ/mol changes one 8-fold at 300 °C. The shared entropies' error can be tenfold too, and isn't in the spread."}, "check_against_measurements": "On 36 measured main-group bond enthalpies (nearly all to H, halogens or alkyls, and none of them to Ga or In), ωB97M-V is off by a mean of 10 kJ/mol (3.1%), and passes the marks that were set beforehand. A check on 9 measured activation energies (of β-hydride elimination from alkyls of B, Al and Ga, and of the decay of SiH4, Si2H6 and GeH4) missed its marks, as only 5 gave a saddle in PBE0. With ωB97M-V added for such saddles, 9 of the same cases give one, and ωB97M-V is off by a mean of 10 kJ/mol (6.3%), and most on Si2H6, whose saddle lies under its products. Its changes between like molecules are 83% off, and too few are clear for a verdict. Those had too few cases like this molecule's fastest channel to check it. Against 5 measured rates of silanes' and aluminium alkyls' eliminations at high pressure, the rates were off by a mean factor of 18.1 in ωB97M-V, 19.8 in PBE0-D3(BJ) and 86.0 in r²SCAN-D4. As free-energy barriers, in ωB97M-V, 8 differences between them of over 0.2 eV (0.68 on average) were 29% off, and 100% had the right sign. So ωB97M-V missed our pass mark (tenfold, with differences under 50% off and 85% right in sign). No transition metal's rate was checked, nor the slowing at low pressure.", "searched": {"starts_of_the_molecule": 32, "channels_ranked_by_the_learned_potential": 8, "saddles_sought": 1, "saddles_that_it_found": 1}, "doubts": ["A molecule with a ring or a multiple bond often falls apart fastest by a shift of hydrogen, a retro-ene step or its ring's opening, which the total lacks."], "channels": [{"reaction": "CH3CH(CH3)NCCH2 → CH3CHCH3 + CH2CN", "how": "a covalent bond breaks", "products_less_the_molecule": {"enthalpy_at_298_K_kJ_per_mol": {"ωB97M-V": 229.4, "PBE0-D3(BJ)": 223.2, "r²SCAN-D4": 200.3, "ωB97M(2)": 230.4, "CCSD(T)": 222.5}, "agreement": "They agree on its sign, and span 30 kJ/mol, or 13% of ωB97M-V's.", "the_same_in_plane_waves": {"rev-vdW-DF2": 231.2, "r²SCAN+rVV10": 202.3, "optB88-vdW": 221.7, "RPBE": 187.2}, "PBE0-D3(BJ)_entropy_at_298_K_and_1_bar_J_per_mol_K": 191}, "ceiling_on_the_forward_rate_at_300_°C": {"log10_per_s_in_100_Pa_of_N2": {"ωB97M-V": -1.2, "PBE0-D3(BJ)": -0.8, "r²SCAN-D4": 0.7, "ωB97M(2)": -1.3, "CCSD(T)": -0.7}, "in_ωB97M-V": {"at_high_pressure": {"log10_per_s": -1.0, "Arrhenius_energy_kJ_per_mol": 228, "log10_of_the_prefactor_per_s": 19.9}, "log10_of_the_share_of_10_Pa_of_this_reactant_that_this_step_alone_would_split_at_equilibrium": -3.4}}}, {"reaction": "CH3CH(CH3)NCCH2 → CH3CHCH2 + CH2CNH", "how": "H moves from C to N through a ring of 4 atoms, and the bond between that N and C breaks", "products_less_the_molecule": {"enthalpy_at_298_K_kJ_per_mol": {"ωB97M-V": 82.5, "PBE0-D3(BJ)": 93.7, "r²SCAN-D4": 86.4, "ωB97M(2)": 88.1, "CCSD(T)": 83.2}, "agreement": "They agree on its sign, and span 11 kJ/mol, or 14% of ωB97M-V's.", "the_same_in_plane_waves": {"rev-vdW-DF2": 82.8, "r²SCAN+rVV10": 89.5, "optB88-vdW": 80.2, "RPBE": 54.1}, "PBE0-D3(BJ)_entropy_at_298_K_and_1_bar_J_per_mol_K": 171}, "saddle": {"notes": "It's the lowest of 32 tries with the learned potential, refined in ωB97M-V. Only the potential's own saddle, which lies close by, was followed downhill to both sides. PBE0-D3(BJ) gave no saddle, so for this barrier the molecule's structure and vibrations are ωB97M-V's too.", "over_the_molecule": {"enthalpy_at_298_K_kJ_per_mol": {"ωB97M-V": 278.5, "PBE0-D3(BJ)": 259.3, "r²SCAN-D4": 234.6, "ωB97M(2)": 280.2, "CCSD(T)": 273.0}, "agreement": "They agree on its sign, and span 46 kJ/mol, or 16% of ωB97M-V's.", "the_same_in_plane_waves": {"rev-vdW-DF2": 222.0, "r²SCAN+rVV10": 236.1, "optB88-vdW": 221.3, "RPBE": 214.5}, "ωB97M-V_entropy_at_298_K_and_1_bar_J_per_mol_K": 19}, "in_ωB97M-V": {"imaginary_wavenumber_cm⁻¹": 1374, "breaking": [{"bond": "C–H", "length_Å": 1.267, "PBE0_order": 0.52}, {"bond": "C–N", "length_Å": 2.319, "PBE0_order": 0.28}], "forming": [{"bond": "N–H", "length_Å": 1.493, "PBE0_order": 0.28}], "atoms_Å": "C 0.000 0.000 0.000; H -0.153 0.447 -0.969; H 0.699 -0.814 0.109; C -0.685 0.437 1.049; N -1.290 0.841 2.006; C -0.684 1.004 4.239; H 0.337 0.745 3.992; C -1.622 -0.019 4.411; H -1.859 0.103 3.173; H -1.258 -1.030 4.545; H -2.546 0.229 4.922; C -0.987 2.430 4.483; H -2.049 2.629 4.360; H -0.412 3.082 3.832; H -0.719 2.660 5.521"}}, "forward_rate_at_300_°C": {"log10_per_s_in_100_Pa_of_N2": {"ωB97M-V": -11.4, "PBE0-D3(BJ)": -9.6, "r²SCAN-D4": -7.4, "ωB97M(2)": -11.5, "CCSD(T)": -10.9}, "in_ωB97M-V": {"at_high_pressure": {"log10_per_s": -11.4, "Arrhenius_energy_kJ_per_mol": 283, "log10_of_the_prefactor_per_s": 14.5}, "log10_of_the_share_of_10_Pa_of_this_reactant_that_this_step_alone_would_split_at_equilibrium": 0.0}}}], "these_channels_together": {"conditions": "10 Pa of the vapour in 100 Pa of N2. In ωB97M-V at 300 °C the fastest is CH3CH(CH3)NCCH2 → CH3CHCH3 + CH2CN, which has only a ceiling. It's for single molecules, with no oligomer counted.", "fastest_of_them_at_300_°C": "the same in every method", "log10_of_the_ceiling_on_the_forward_rate_per_s": {"100 °C": {"ωB97M-V": -12.1, "PBE0-D3(BJ)": -11.3, "r²SCAN-D4": -8.2, "ωB97M(2)": -12.3, "CCSD(T)": -11.2}, "200 °C": {"ωB97M-V": -5.4, "PBE0-D3(BJ)": -4.8, "r²SCAN-D4": -2.6, "ωB97M(2)": -5.5, "CCSD(T)": -4.7}, "300 °C": {"ωB97M-V": -1.2, "PBE0-D3(BJ)": -0.8, "r²SCAN-D4": 0.7, "ωB97M(2)": -1.3, "CCSD(T)": -0.7}, "400 °C": {"ωB97M-V": 1.4, "PBE0-D3(BJ)": 1.7, "r²SCAN-D4": 2.7, "ωB97M(2)": 1.4, "CCSD(T)": 1.7}}, "spread_across_methods_in_powers_of_ten": {"100 °C": 4.1, "200 °C": 2.9, "300 °C": 2.0, "400 °C": 1.3}, "°C_at_which_the_ceiling_on_the_forward_rate_reaches_0.01_per_s": {"ωB97M-V": 280, "PBE0-D3(BJ)": 265, "r²SCAN-D4": 215, "ωB97M(2)": 280, "CCSD(T)": 265}, "°C_at_which_CH3CH(CH3)NCCH2 → CH3CHCH3 + CH2CN_alone_would_split_1%_of_10_Pa_of_its_reactant_at_equilibrium": {"ωB97M-V": 390, "PBE0-D3(BJ)": 370, "r²SCAN-D4": 305, "ωB97M(2)": 395, "CCSD(T)": 370}}, "species": [{"species": "CH3CH(CH3)NCCH2", "spin_in_ωB97M-V": "singlet", "in_PBE0-D3(BJ)": {"bond_lengths_Å": {"C–H": [1.08, 1.09, 1.1], "C–C": [1.31, 1.52], "C–N": [1.21, 1.46]}, "dipole_moment_D": 1.41, "highest_filled_level_eV": -6.58, "orbital_gap_eV": 6.39, "zero_point_energy_kJ_per_mol": 339.2, "entropy_at_298_K_J_per_mol_K": 344, "atoms_Å": "C 0.000 0.000 0.000; H 0.233 -1.007 -0.316; H 0.302 0.834 -0.618; C -0.650 0.207 1.117; N -1.313 0.395 2.112; C -0.737 0.592 3.443; H 0.357 0.541 3.379; C -1.238 -0.514 4.352; H -0.935 -1.494 3.981; H -0.835 -0.386 5.358; H -2.328 -0.492 4.408; C -1.145 1.964 3.946; H -2.233 2.041 3.993; H -0.775 2.749 3.285; H -0.740 2.135 4.945"}}, {"species": "CH2CN", "spin_in_ωB97M-V": "doublet", "in_PBE0-D3(BJ)": {"bond_lengths_Å": {"C–H": [1.08], "C–C": [1.38], "C–N": [1.17]}, "atoms_Å": "C 0.000 0.000 0.000; H 0.649 0.857 0.109; H -0.564 -0.137 -0.911; C -0.109 -0.915 1.022; N -0.201 -1.690 1.887"}}, {"species": "CH3CHCH3", "spin_in_ωB97M-V": "doublet", "in_PBE0-D3(BJ)": {"bond_lengths_Å": {"C–H": [1.08, 1.09, 1.1], "C–C": [1.48]}, "atoms_Å": "C 0.000 0.000 0.000; H 0.983 -0.207 -0.439; H -0.276 -0.847 0.629; H 0.144 0.864 0.668; C -1.012 0.274 -1.046; H -2.031 -0.060 -0.892; C -0.725 1.225 -2.144; H -0.681 2.265 -1.784; H -1.482 1.189 -2.928; H 0.250 1.025 -2.601"}}, {"species": "CH3CHCH2", "spin_in_ωB97M-V": "singlet", "in_PBE0-D3(BJ)": {"bond_lengths_Å": {"C–H": [1.08, 1.09], "C–C": [1.32, 1.49]}, "atoms_Å": "C 0.000 0.000 0.000; H 0.525 0.502 0.806; H -0.525 0.626 -0.711; C 0.003 -1.321 -0.107; H -0.538 -1.779 -0.932; C 0.697 -2.253 0.824; H 1.432 -2.864 0.292; H 1.212 -1.713 1.619; H -0.012 -2.948 1.284"}}, {"species": "CH2CNH", "spin_in_ωB97M-V": "singlet", "in_PBE0-D3(BJ)": {"bond_lengths_Å": {"C–H": [1.08], "C–C": [1.3], "C–N": [1.22], "N–H": [1.02]}, "atoms_Å": "C 0.000 0.000 0.000; H 0.925 0.559 -0.013; H -0.065 -0.912 0.576; C -1.037 0.432 -0.663; N -1.966 0.773 -1.373; H -2.647 1.400 -0.952"}}], "relaxed_again_in_plane_waves": {"method": "From the same search, relaxed in rev-vdW-DF2 with the spin held, and with vibrations by finite differences. Its entropy is harmonic, at 1 bar, with softer modes raised to 50 cm⁻¹.", "species": [{"species": "CH3CH(CH3)NCCH2", "in_rev-vdW-DF2": {"spin": "singlet", "entropy_at_298_K_J_per_mol_K": 351, "wavenumbers_cm⁻¹_(imaginary_as_negative)": "44 155 222 258 333 346 360 444 570 596 658 763 892 909 933 964 1101 1111 1150 1197 1311 1316 1349 1368 1401 1431 1438 1444 1460 2072 2896 2948 2951 3019 3023 3024 3025 3075 3157"}}]}, "run_times": ["search over shapes, conformers and spins, with the learned potential OrbMol-v2, 5 runs (5 to 15 atoms): 12 to 29 s each on 4 vCPUs (AMD EPYC, Intel Xeon).", "rev-vdW-DF2 relaxations and vibrations in plane waves, in the DFT code (15 atoms): 1,363 s on 8 vCPUs (AMD EPYC).", "single points in four functionals in plane waves, in the DFT code, 8 runs (5 to 15 atoms): 70 to 350 s each on 8 vCPUs (AMD EPYC).", "PBE0-D3(BJ) relaxations and vibrations, in the DFT code, 5 runs (5 to 15 atoms): 11 to 101 s each on 4 vCPUs (AMD EPYC).", "single points in four functionals, with PBE0's charges and bond orders, in the DFT code, 7 runs (5 to 15 atoms): 15 to 167 s each on 4 vCPUs (AMD EPYC).", "survey of the ways to fall apart, with the learned potential OrbMol-v2 (15 atoms): 44 s on 4 vCPUs (AMD EPYC).", "CCSD(T) in a triple-zeta basis, and MP2 in a quadruple-zeta one, in the DFT code, 3 runs (15 atoms): 37 to 85 s each on 16 vCPUs (AMD EPYC).", "CCSD(T) in a triple-zeta basis, and MP2 in a quadruple-zeta one, in the DFT code, 2 runs (5 to 6 atoms): 10 to 13 s each on 4 vCPUs (AMD EPYC).", "CCSD(T) in a triple-zeta basis, and MP2 in a quadruple-zeta one, in the DFT code, 2 runs (9 to 10 atoms): 7 to 39 s each on 8 vCPUs (AMD EPYC).", "search for a saddle point, with the learned potential OrbMol-v2 (15 atoms): 363 s on 4 vCPUs (AMD EPYC).", "PBE0-D3(BJ) saddle search and vibrations, in the DFT code (15 atoms): 36 s on 4 vCPUs (AMD EPYC).", "ωB97M-V saddle search, relaxations and vibrations, in the DFT code (15 atoms): 188 s on 8 vCPUs (AMD EPYC)."]}